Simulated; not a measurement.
{"material": "amorphous Ge₃₅Te₃₄Se₃₁", "family": "selector and phase-change alloys", "design": {"base": "Ge", "second": "Se", "second_percent": 31, "third": "Te", "third_percent": 34, "fourth": null, "fourth_percent": 0}, "nominal_atomic_percent": {"Ge": 35.0, "Se": 31.0, "Te": 34.0}, "method": "One cell of this glass, which learned potentials quenched from the melt and DFT then relaxed. One cell's values scatter about the glass's. The melts were cooled under a load, which was chosen to bring six trial glasses near their measured densities. So fast a quench leaves more disorder than a real glass has, and the composition may really crystallise or unmix. VASP then calculated the cells in r²SCAN+rVV10 at one k-point, without spin. A cell counts as relaxed if no force is over 0.15 eV/Å. A learned potential proposes how the ions follow a strain or a field, and directions in which it slides are pinned. That can leave one cell's modulus a fifth too high. The moduli are Voigt's averages, an upper bound. Neighbours are counted within 0.4 Å of the sum of their covalent radii but not across four-membered rings, and their means are over the atoms. The mean bond length averages each kind of bond's median. The formation energy is from the elements' crystals and molecules, whose runs had their own cutoff and k-meshes, with no correction. The electrons' responses are plain r²SCAN's. The spectrum is of independent electrons on a finer mesh, with the empty bands raised by HSE06's shift. Tauc's line is fitted where α is 100,000 to 400,000 per cm. The index is at 1550 nm, from that spectrum alone. The index leaves out the defects' absorption, below the Tauc gap or under 0.25 eV in r²SCAN. A nearly gapless cell's index can be a fifth from the others'.", "check_against_measurements": {"summary": "Against measurements on chalcogenide films and glasses, this method's mean error, and its root-mean-square error in a change, were: density 3% low and 4% (32 cases, and 1 with no value); Young's modulus 14% low and 20% (32 cases); index 7% high and 11% (18 cases); dielectric constant κ 4% high and 24% (8 cases, and 2 with no value); Tauc gap 22% low and 29% (27 cases). Over amorphous materials of all sorts, they were 1% high and 2% for 50 bond lengths, and 1% high and 13% for 53 coordination numbers. Between like materials the Tauc gap did no better than predicting no change. There were too few cases to judge dielectric constant κ. No formation energy or thermal conductivity was compared.", "properties": {"density": {"bar": "met", "least_change_taken_as_resolved": "10%"}, "Young's modulus": {"bar": "missed, with an error in a change of 20%, against a bar of 13% and 44% for predicting no change", "least_change_taken_as_resolved": "22%"}, "refractive index": {"bar": "missed, with an error in a change of 11%, against a bar of 3.5% and 22% for predicting no change", "least_change_taken_as_resolved": "13%"}, "mean bond length": {"bar": "missed, with an error in a change of 2.7% among films, against a bar of 2% and 22% for predicting no change", "least_change_taken_as_resolved": "4%"}, "mean coordination number": {"bar": "missed, with an error in a change of 13% (15% among films), against a bar of 10% and 69% for predicting no change", "least_change_taken_as_resolved": "17%"}}, "failed": {"Tauc gap, between like materials": "an error in a change of 29%, against a bar of 9% and 24% for predicting no change"}}, "atoms_in_the_cell": {"Ge": 35, "Se": 31, "Te": 34}, "density_g_per_cm3": 4.842, "youngs_modulus_gpa": 20.584, "mean_coordination": 2.72, "mean_bond_length_angstrom": 2.529, "formation_energy_ev_per_atom": -0.056, "bulk_modulus_gpa": 14.533, "shear_modulus_gpa": 8.143, "failures": [], "structure_from_the_learned_potential": {"cubic_cell_side_angstrom": 14.644, "positions_angstrom": {"Ge": [[0.626, 3.439, 10.141], [7.429, 13.791, 2.745], [14.582, 14.244, 11.267], [7.845, 11.552, 7.575], [2.447, 1.736, 4.579], [8.624, 5.784, 11.419], [4.586, 10.525, 9.917], [0.236, 7.532, 0.682], [3.546, 5.878, 14.562], [8.816, 8.393, 5.933], [1.084, 11.322, 5.928], [9.208, 11.971, 0.001], [2.862, 7.478, 10.862], [11.001, 5.88, 8.62], [11.443, 13.773, 9.761], [7.125, 5.804, 4.39], [12.576, 3.961, 2.486], [10.436, 11.733, 2.801], [1.953, 5.942, 12.644], [1.888, 8.019, 7.845], [5.969, 1.069, 11.455], [14.615, 13.673, 4.397], [12.02, 11.627, 6.232], [9.515, 2.057, 11.181], [8.474, 5.549, 7.994], [2.977, 13.885, 12.199], [5.267, 3.14, 3.312], [10.437, 8.78, 12.558], [4.524, 0.009, 4.345], [7.065, 0.287, 8.77], [3.855, 7.31, 2.806], [13.526, 10.508, 13.906], [3.178, 9.688, 0.619], [14.32, 4.897, 7.496], [10.953, 5.646, 4.765]], "Se": [[12.565, 9.412, 11.866], [3.839, 11.66, 12.241], [2.678, 5.359, 2.109], [9.516, 13.614, 3.908], [4.465, 0.761, 13.234], [3.384, 6.427, 8.742], [6.627, 4.795, 2.283], [9.466, 7.841, 10.559], [12.92, 6.158, 3.291], [13.921, 10.728, 7.359], [1.658, 13.652, 6.094], [6.801, 13.556, 6.861], [7.072, 10.413, 9.459], [7.256, 7.549, 7.474], [6.94, 13.657, 10.771], [13.009, 0.339, 8.115], [12.782, 8.857, 0.891], [7.926, 4.215, 6.014], [13.2, 12.403, 10.877], [7.871, 10.51, 5.447], [1.511, 9.13, 13.704], [8.654, 10.522, 1.821], [0.288, 11.447, 3.666], [7.07, 4.92, 9.856], [4.887, 7.871, 0.597], [14.356, 6.08, 13.28], [7.568, 2.464, 12.489], [11.563, 10.287, 4.298], [8.772, 7.396, 3.721], [14.199, 5.565, 9.787], [2.529, 9.309, 2.879]], "Te": [[2.11, 14.415, 9.829], [5.305, 4.308, 13.665], [10.461, 7.141, 14.557], [11.991, 3.943, 6.844], [1.116, 9.236, 10.014], [12.923, 3.215, 0.014], [8.74, 10.812, 12.429], [5.081, 1.92, 9.151], [3.167, 9.877, 6.436], [9.303, 1.568, 8.61], [0.876, 14.019, 13.687], [3.957, 3.694, 5.486], [13.282, 1.863, 10.893], [5.131, 8.485, 11.619], [5.124, 7.341, 5.081], [12.325, 14.231, 5.749], [14.36, 2.698, 4.05], [2.612, 3.534, 11.834], [14.461, 0.563, 2.316], [7.85, 6.182, 13.86], [10.446, 11.483, 8.35], [11.7, 12.542, 0.613], [5.328, 12.283, 3.331], [0.357, 6.934, 6.034], [1.334, 2.898, 7.672], [6.981, 1.318, 4.234], [7.809, 14.188, 0.202], [11.249, 7.916, 6.655], [10.491, 1.867, 0.343], [10.196, 3.316, 3.131], [10.802, 4.301, 11.345], [3.614, 1.54, 2.084], [4.596, 11.853, 0.154], [10.714, 0.198, 12.54]]}}, "structure_relaxed_by_dft": {"cubic_cell_side_angstrom": 14.735, "positions_angstrom": {"Ge": [[0.844, 3.516, 10.221], [7.447, 13.827, 2.681], [0.014, 14.123, 11.547], [7.953, 11.602, 7.557], [2.346, 1.837, 4.61], [8.694, 5.765, 11.432], [4.784, 10.463, 9.975], [0.257, 7.661, 0.725], [3.583, 5.849, 0.014], [8.816, 8.495, 5.873], [1.009, 11.423, 5.908], [9.297, 12.106, 14.677], [2.969, 7.565, 10.972], [11.054, 6.001, 8.681], [11.352, 13.864, 10.112], [7.144, 5.842, 4.429], [12.595, 4.109, 2.479], [10.56, 11.861, 2.788], [2.092, 6.027, 12.749], [1.899, 8.133, 7.933], [5.992, 1.082, 11.451], [14.581, 13.73, 4.308], [12.055, 11.71, 6.187], [9.509, 2.057, 11.203], [8.563, 5.609, 7.99], [3.152, 13.751, 12.205], [5.295, 3.142, 3.341], [10.461, 8.817, 12.6], [4.471, 0.025, 4.376], [7.075, 0.254, 8.748], [3.849, 7.357, 2.888], [13.547, 10.514, 13.882], [3.31, 9.701, 0.614], [14.409, 4.969, 7.579], [11.019, 5.794, 4.823]], "Se": [[12.606, 9.318, 11.863], [4.177, 11.601, 12.281], [2.568, 5.464, 2.172], [9.536, 13.742, 3.858], [4.472, 0.712, 13.204], [3.472, 6.593, 8.804], [6.619, 4.825, 2.312], [9.425, 7.892, 10.612], [13.05, 6.237, 3.41], [13.951, 10.851, 7.371], [1.575, 13.767, 5.989], [6.8, 13.565, 6.872], [7.224, 10.491, 9.49], [7.325, 7.6, 7.471], [7.011, 13.766, 10.79], [12.928, 0.842, 8.984], [12.845, 8.905, 0.851], [8.004, 4.251, 6.035], [13.175, 12.457, 11.126], [7.785, 10.578, 5.429], [1.624, 9.198, 13.804], [8.787, 10.649, 1.77], [0.216, 11.485, 3.628], [7.147, 4.94, 9.825], [4.984, 7.829, 0.727], [14.581, 6.125, 13.426], [7.534, 2.579, 12.447], [11.553, 10.318, 4.3], [8.751, 7.459, 3.692], [14.365, 5.586, 9.888], [2.613, 9.412, 2.872]], "Te": [[2.05, 14.275, 9.912], [5.125, 3.938, 14.217], [10.445, 7.164, 14.598], [12.051, 4.074, 6.898], [1.197, 9.312, 10.143], [12.822, 3.552, 14.678], [8.851, 10.938, 12.461], [5.033, 1.826, 9.13], [3.113, 10.032, 6.485], [9.336, 1.499, 8.611], [1.145, 13.652, 13.846], [4.092, 3.582, 5.597], [13.625, 1.839, 11.194], [5.301, 8.431, 11.713], [5.123, 7.335, 5.175], [12.327, 14.218, 5.585], [14.308, 2.673, 4.036], [2.765, 3.568, 12.006], [14.697, 0.589, 2.27], [7.955, 6.1, 13.863], [10.503, 11.447, 8.293], [11.797, 12.666, 0.547], [5.33, 12.359, 3.272], [0.386, 7.02, 6.114], [1.261, 2.886, 7.709], [6.989, 1.26, 4.206], [7.8, 14.273, 0.136], [11.268, 8.02, 6.637], [10.469, 2.066, 0.4], [10.107, 3.661, 2.918], [10.882, 4.291, 11.229], [3.543, 1.645, 2.135], [4.773, 11.857, 0.203], [10.776, 0.275, 12.615]]}}, "run_times": ["melt and quench on a learned NEP in LAMMPS, and an anneal on PET-MAD-S 1.6, 6 runs (100 atoms): 1,014 to 1,072 s each on 4 vCPUs (AMD EPYC).", "r²SCAN+rVV10 relaxation in VASP, 6 runs (100 atoms): 699 to 2,042 s each on 16 vCPUs (AMD EPYC, Intel Xeon).", "r²SCAN response to a field in VASP, 4 runs (100 atoms): 1,684 to 3,428 s each on 16 vCPUs (AMD EPYC, Intel Xeon).", "r²SCAN+rVV10 force constants in VASP, 4 runs (100 atoms): 414 to 734 s each on 16 vCPUs (AMD EPYC, Intel Xeon).", "r²SCAN+rVV10 elastic constants in VASP, 6 runs (100 atoms): 701 to 1,218 s each on 16 vCPUs (AMD EPYC, Intel Xeon).", "HSE06 levels in VASP, 4 runs (100 atoms): 153 to 242 s each on 16 vCPUs (AMD EPYC, Intel Xeon).", "r²SCAN optical spectrum in VASP, 4 runs (100 atoms): 599 to 816 s each on 16 vCPUs (AMD EPYC)."]}